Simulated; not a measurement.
{"series": "Responses to fields and strains: GaN with n Mg on cation sites and n Si on cation sites, in a cell of 48 formula units, as a film at -2% strain", "what_changes": "the number n", "about": "These values are gathered from the members' own records, and the series may have further members that aren't given here. A pair of members is compared in the methods that have both. The methods disagree on it if two put it in opposite orders, each by more than any stated margin, and it's otherwise too close to tell if one is within that margin. Signs are counted likewise. A percentage is null where the mean size is within the margin. Agreement between methods doesn't show that they're right.", "quantities": [{"quantity": "the wurtzite phase's static permittivity along c", "methods_and_checks": ["DFT, for one domain at 0 K, from structures that the learned potential PET-MAD proposed. Each functional has its own relaxations. Against measurements, the static permittivity of stress-free cells in r²SCAN+rVV10 had errors of +0 to +1% (2 values) in GaN."], "members": [{"member": "n = 0 (Ga48N48)", "r²SCAN+rVV10": 10.3, "r²SCAN": 10.4, "PBEsol": 10.91, "LDA": 10.45}, {"member": "n = 4 (Ga40Mg4Si4N48)", "r²SCAN+rVV10": 10.36, "r²SCAN": 10.47, "PBEsol": 11.0, "LDA": 10.56}, {"member": "n = 8 (Ga32Mg8Si8N48)", "r²SCAN+rVV10": 10.24, "r²SCAN": 10.34, "PBEsol": 10.89, "LDA": 10.46}], "agreement": {"margin": 0.05, "all methods": {"on_each_member's_sign": {"agree": 3, "disagree": 0}, "on_each_pair's_order": {"agree": 2, "disagree": 0, "too_close_to_tell": 1}}, "r²SCAN against r²SCAN+rVV10": {"on_each_member's_sign": {"agree": 3, "disagree": 0}, "on_each_pair's_order": {"agree": 3, "disagree": 0}, "mean_difference": 0.103, "mean_absolute_difference_as_percent_of_the_mean_size": 1.0, "mean_absolute_difference_in_changes_between_members_as_percent_of_their_mean_size": 8.3}, "PBEsol against r²SCAN+rVV10": {"on_each_member's_sign": {"agree": 3, "disagree": 0}, "on_each_pair's_order": {"agree": 2, "disagree": 0, "too_close_to_tell": 1}, "mean_difference": 0.633, "mean_absolute_difference_as_percent_of_the_mean_size": 6.1, "mean_absolute_difference_in_changes_between_members_as_percent_of_their_mean_size": 33.3}, "LDA against r²SCAN+rVV10": {"on_each_member's_sign": {"agree": 3, "disagree": 0}, "on_each_pair's_order": {"agree": 2, "disagree": 0, "too_close_to_tell": 1}, "mean_difference": 0.19, "mean_absolute_difference_as_percent_of_the_mean_size": 1.8, "mean_absolute_difference_in_changes_between_members_as_percent_of_their_mean_size": 58.3}}}, {"quantity": "the wurtzite phase's e33, in C/m²", "methods_and_checks": ["DFT, for one domain at 0 K, from structures that the learned potential PET-MAD proposed. Each functional has its own relaxations. This quantity wasn't checked against measurements in GaN."], "members": [{"member": "n = 0 (Ga48N48)", "r²SCAN+rVV10": 0.59, "r²SCAN": 0.52, "PBEsol": 0.55, "LDA": 0.62}, {"member": "n = 4 (Ga40Mg4Si4N48)", "r²SCAN+rVV10": 0.57, "r²SCAN": 0.5, "PBEsol": 0.54, "LDA": 0.62}, {"member": "n = 8 (Ga32Mg8Si8N48)", "r²SCAN+rVV10": 0.64, "r²SCAN": 0.57, "PBEsol": 0.63, "LDA": 0.7}], "agreement": {"margin": 0.015, "all methods": {"on_each_member's_sign": {"agree": 3, "disagree": 0}, "on_each_pair's_order": {"agree": 2, "disagree": 0, "too_close_to_tell": 1}}, "r²SCAN against r²SCAN+rVV10": {"on_each_member's_sign": {"agree": 3, "disagree": 0}, "on_each_pair's_order": {"agree": 3, "disagree": 0}, "mean_difference": -0.07, "mean_absolute_difference_as_percent_of_the_mean_size": 11.7, "mean_absolute_difference_in_changes_between_members_as_percent_of_their_mean_size": 0.0}, "PBEsol against r²SCAN+rVV10": {"on_each_member's_sign": {"agree": 3, "disagree": 0}, "on_each_pair's_order": {"agree": 2, "disagree": 0, "too_close_to_tell": 1}, "mean_difference": -0.0267, "mean_absolute_difference_as_percent_of_the_mean_size": 4.4, "mean_absolute_difference_in_changes_between_members_as_percent_of_their_mean_size": 42.9}, "LDA against r²SCAN+rVV10": {"on_each_member's_sign": {"agree": 3, "disagree": 0}, "on_each_pair's_order": {"agree": 2, "disagree": 0, "too_close_to_tell": 1}, "mean_difference": 0.0467, "mean_absolute_difference_as_percent_of_the_mean_size": 7.8, "mean_absolute_difference_in_changes_between_members_as_percent_of_their_mean_size": 42.9}}}, {"quantity": "the wurtzite phase's d33 with its plane clamped, in pm/V", "methods_and_checks": ["DFT, for one domain at 0 K, from structures that the learned potential PET-MAD proposed. Each functional has its own relaxations. This quantity wasn't checked against measurements in GaN."], "members": [{"member": "n = 0 (Ga48N48)", "r²SCAN+rVV10": 1.31, "r²SCAN": 1.17, "PBEsol": 1.29, "LDA": 1.35}, {"member": "n = 4 (Ga40Mg4Si4N48)", "r²SCAN+rVV10": 1.34, "r²SCAN": 1.2, "PBEsol": 1.36, "LDA": 1.44}, {"member": "n = 8 (Ga32Mg8Si8N48)", "r²SCAN+rVV10": 1.58, "r²SCAN": 1.43, "PBEsol": 1.65, "LDA": 1.73}], "agreement": {"margin": 0.05, "all methods": {"on_each_member's_sign": {"agree": 3, "disagree": 0}, "on_each_pair's_order": {"agree": 2, "disagree": 0, "too_close_to_tell": 1}}, "r²SCAN against r²SCAN+rVV10": {"on_each_member's_sign": {"agree": 3, "disagree": 0}, "on_each_pair's_order": {"agree": 2, "disagree": 0, "too_close_to_tell": 1}, "mean_difference": -0.143, "mean_absolute_difference_as_percent_of_the_mean_size": 10.2, "mean_absolute_difference_in_changes_between_members_as_percent_of_their_mean_size": 3.7}, "PBEsol against r²SCAN+rVV10": {"on_each_member's_sign": {"agree": 3, "disagree": 0}, "on_each_pair's_order": {"agree": 2, "disagree": 0, "too_close_to_tell": 1}, "mean_difference": 0.0233, "mean_absolute_difference_as_percent_of_the_mean_size": 2.6, "mean_absolute_difference_in_changes_between_members_as_percent_of_their_mean_size": 33.3}, "LDA against r²SCAN+rVV10": {"on_each_member's_sign": {"agree": 3, "disagree": 0}, "on_each_pair's_order": {"agree": 2, "disagree": 0, "too_close_to_tell": 1}, "mean_difference": 0.0967, "mean_absolute_difference_as_percent_of_the_mean_size": 6.9, "mean_absolute_difference_in_changes_between_members_as_percent_of_their_mean_size": 40.7}}}, {"quantity": "the wurtzite phase's thickness coupling kt², in %", "methods_and_checks": ["DFT, for one domain at 0 K, from structures that the learned potential PET-MAD proposed. Each functional has its own relaxations. This quantity wasn't checked against measurements in GaN."], "members": [{"member": "n = 0 (Ga48N48)", "r²SCAN+rVV10": 0.8, "r²SCAN": 0.7, "PBEsol": 0.7, "LDA": 0.9}, {"member": "n = 4 (Ga40Mg4Si4N48)", "r²SCAN+rVV10": 0.8, "r²SCAN": 0.6, "PBEsol": 0.8, "LDA": 0.9}, {"member": "n = 8 (Ga32Mg8Si8N48)", "r²SCAN+rVV10": 1.1, "r²SCAN": 0.9, "PBEsol": 1.1, "LDA": 1.3}], "agreement": {"margin": 0.15, "all methods": {"on_each_member's_sign": {"agree": 3, "disagree": 0}, "on_each_pair's_order": {"agree": 2, "disagree": 0, "too_close_to_tell": 1}}, "r²SCAN against r²SCAN+rVV10": {"on_each_member's_sign": {"agree": 3, "disagree": 0}, "on_each_pair's_order": {"agree": 2, "disagree": 0, "too_close_to_tell": 1}, "mean_difference": -0.167, "mean_absolute_difference_as_percent_of_the_mean_size": 18.5, "mean_absolute_difference_in_changes_between_members_as_percent_of_their_mean_size": 33.3}, "PBEsol against r²SCAN+rVV10": {"on_each_member's_sign": {"agree": 3, "disagree": 0}, "on_each_pair's_order": {"agree": 2, "disagree": 0, "too_close_to_tell": 1}, "mean_difference": -0.0333, "mean_absolute_difference_as_percent_of_the_mean_size": 3.7, "mean_absolute_difference_in_changes_between_members_as_percent_of_their_mean_size": 33.3}, "LDA against r²SCAN+rVV10": {"on_each_member's_sign": {"agree": 3, "disagree": 0}, "on_each_pair's_order": {"agree": 2, "disagree": 0, "too_close_to_tell": 1}, "mean_difference": 0.133, "mean_absolute_difference_as_percent_of_the_mean_size": 14.8, "mean_absolute_difference_in_changes_between_members_as_percent_of_their_mean_size": 33.3}}}, {"quantity": "the wurtzite phase's C33, in GPa", "methods_and_checks": ["DFT, for one domain at 0 K, from structures that the learned potential PET-MAD proposed. Each functional has its own relaxations. Against measurements, the stiffness of stress-free cells in r²SCAN+rVV10 had errors of −2 to +5% (5 values) in GaN."], "members": [{"member": "n = 0 (Ga48N48)", "r²SCAN+rVV10": 449.0, "r²SCAN": 443.0, "PBEsol": 425.0, "LDA": 455.0}, {"member": "n = 4 (Ga40Mg4Si4N48)", "r²SCAN+rVV10": 425.0, "r²SCAN": 419.0, "PBEsol": 401.0, "LDA": 429.0}, {"member": "n = 8 (Ga32Mg8Si8N48)", "r²SCAN+rVV10": 404.0, "r²SCAN": 398.0, "PBEsol": 380.0, "LDA": 406.0}], "agreement": {"margin": 1.5, "all methods": {"on_each_member's_sign": {"agree": 3, "disagree": 0}, "on_each_pair's_order": {"agree": 3, "disagree": 0}}, "r²SCAN against r²SCAN+rVV10": {"on_each_member's_sign": {"agree": 3, "disagree": 0}, "on_each_pair's_order": {"agree": 3, "disagree": 0}, "mean_difference": -6.0, "mean_absolute_difference_as_percent_of_the_mean_size": 1.4, "mean_absolute_difference_in_changes_between_members_as_percent_of_their_mean_size": 0.0}, "PBEsol against r²SCAN+rVV10": {"on_each_member's_sign": {"agree": 3, "disagree": 0}, "on_each_pair's_order": {"agree": 3, "disagree": 0}, "mean_difference": -24.0, "mean_absolute_difference_as_percent_of_the_mean_size": 5.6, "mean_absolute_difference_in_changes_between_members_as_percent_of_their_mean_size": 0.0}, "LDA against r²SCAN+rVV10": {"on_each_member's_sign": {"agree": 3, "disagree": 0}, "on_each_pair's_order": {"agree": 3, "disagree": 0}, "mean_difference": 4.0, "mean_absolute_difference_as_percent_of_the_mean_size": 0.9, "mean_absolute_difference_in_changes_between_members_as_percent_of_their_mean_size": 8.9}}}]}